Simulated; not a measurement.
{"formula": "CdF2", "space_group": "Fm-3m", "property": "the elastic constants, and the bulk, shear and Young's moduli", "method": {"name": "small strains, starting from the crystal as relaxed in r²SCAN", "program": "VASP 6.6.1", "run_in": "r²SCAN", "as_run": ["VASP strained the relaxed crystal, in r²SCAN."], "in_general": "The cell is strained slightly along each independent direction, its atoms are relaxed, and the elastic constants are read from the stresses, in the ground state's own method and magnetic order. The moduli are Hill's means for a dense polycrystal at 0 K. They say how a perfect crystal gives at first, and nothing of when it yields or breaks. Our DFT code, VASP or ABINIT gives the forces and stresses, and our own scripts fit the constants to them. Outside our DFT code they also relax the atoms, and they correct VASP's stress for its cutoff."}, "notes": ["VASP strained the relaxed crystal, in r²SCAN."], "structure": {"cell": {"a": 5.389}, "sites": [["Cd", "4a", 0, 0, 0], ["F", "8c", 0.25, 0.25, 0.25]], "relaxed_in": "r²SCAN", "starting_structure": "a measured one from the Crystallography Open Database"}, "values": {"bulk_modulus_in_GPa": 114, "shear_modulus_in_GPa": 35, "Young's_modulus_in_GPa": 95}, "notes_on_the_results": {"notes": ["Elastic constants in GPa (atoms relaxed under strains of about 1%): C₁₁ = 191, C₁₂ = 74.6, C₄₄ = 24.2.", "A polycrystal, by Hill's mean: bulk modulus 114 GPa, shear modulus 34.7 GPa, Young's modulus 94.6 GPa, Poisson's ratio 0.36."]}, "run_times": {"this_calculation": ["The learned potential PET-OMat, finite-difference Hessian to precondition DFT's relaxation, 2 runs (3 atoms): 11 s each on 4 vCPUs (AMD EPYC).", "VASP, r²SCAN relaxation in a fixed cell for the elastic constants, 2 runs (3 atoms, 432 k-points, 2 steps): 48 to 52 s each on 4 vCPUs (AMD EPYC).", "Together these used 8.1 vCPU-minutes."]}}